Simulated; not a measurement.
{"subject": "A step of wet etching: the Si–O bond of Si(OSiH₃)₃–OH, attacked in water by HF with H₃O⁺, with 3 further water molecules", "context": "The cluster is a free molecule that stands for one site of SiO₂, with no lattice to hold it. The etchant is met in acidified HF. Clusters and etchants are crossed systematically, so this needn't be a workable etch, and one step's rate isn't a film's etch rate.", "cluster_smiles": "[SiH3]O[Si:1](O[SiH3])(O[SiH3])[OH:2]", "etchant_smiles": "[FH:3].[OH3+]", "numbered_atoms": "1 is the centre, 2 leaves it, and 3 or an atom like it attacks. Protons on N, O, S and halogens are free to move, so the names are of the starting forms.", "total_charge": 1, "method": {"search": "A learned potential (OrbMol-v2), with a correction for the solvent that we fitted to DFT, searched at random for the complexes, intermediates and saddles, with protons passing directly or by way of the other molecules. It kept only paths on which the named etchant breaks the named bond, though a water may bind the centre too, and which leave the cluster's other bonds whole. So an attack by another of the molecules, on another bond or on a capping group may be faster. Most of that search ran on a quicker network that we taught to copy the potential, which then refined the lowest. All structures are closed shells, so no path by way of radicals, or of the solid's own electrons and holes, was searched.", "structures_and_vibrations": "B3LYP-D4 in PySCF, in a C-PCM continuum of water with SMD's radii (but at least 2 Å for metals), then converged the lowest candidates, followed each saddle downhill to both its ends by relaxations in short steps, and gave the vibrations, by differences of its forces. Its basis is def2-SVP on H to F, and def2-TZVP on heavier atoms without the main groups' f functions, with diffuse functions on N, chalcogens and halogens. Every structure, vibration and energy here is from DFT or beyond. ", "energies": "Final energies are single points by PySCF, in the def2-TZVPD basis with density fitting, in SMD's continuum of water at 25 °C, with SMD18's radii for Br and I and at least 2 Å for each metal. Elements past Kr have def2's scalar-relativistic core potentials, and there is no other relativity, no spin–orbit coupling and no counterpoise correction. The second continuum is C-PCM, with 1.2 times the van der Waals radii (1.32 Å for H, and at least 2.4 Å for metals) and no surface tensions. The values in a vacuum are on the same structures. There most ions with two or more negative charges don't bind their last electrons, which only the basis holds in. CCSD(T) is a composite estimate of its basis limit in a vacuum, with ωB97M-V's solvation energy added: Hartree–Fock in quadruple zeta, MP2's correlation extrapolated from triple and quadruple zeta (both by PySCF), and Psi4's DLPNO-CCSD(T) less its local MP2 in triple zeta, with its normal cut-offs, but for a tight one on pairs and looser ones on triples. The bases are jun-cc-pV(n+d)Z for H, B to F and Al to Cl, cc-pwCVnZ for the d block, and aug-cc-pwCVnZ less its highest diffuse shell for the heavier p block, with core potentials from Cu on. The d block's outer cores and the heavier p block's d shells are correlated, and other cores are frozen. On 14 small reactions of ours, the local approximation was 0.014 eV (0.6% of their mean size) from canonical CCSD(T) on average, and at most 0.04 eV (3%), and bound every complex a little too weakly.", "charges_and_bond_orders": "Charges, Wiberg's bond orders (both in intrinsic atomic orbitals) and frontier levels are ωB97M-V's in SMD. Atoms are numbered by their lines in that point's own structure, and angles are in degrees.", "free_energies": "A free energy adds to each method's energy the zero-point and thermal terms of a rigid rotor and harmonic oscillator, with Grimme's free-rotor entropy for soft modes, at 1 mol/L. Each state is the lowest arrangement that was found for it, with no symmetry number or entropy of conformers, so values are for one bond. Changes of conformer and of hydrogen bonds, the moves of protons away from an intermediate's centre or within the reactants' and products' complexes, and a metal's uptake of water are all taken to be fast.", "barriers_and_rates": "The barrier is the largest rise in free energy along the path, from the separate reactants, their complex, or any intermediate that is reached before that rise's top. B3LYP-D4, with estimated thermal terms, judges which minima off the path are so reached. But where such a minimum seemed deep enough to raise the barrier, and its way in lay within about 30 kJ/mol of that top, ωB97M-V at 25 °C settles it for all methods. Every method's barrier is along the path that is lowest by ωB97M-V, which needn't be its own lowest. Rates are Eyring's, with no tunnelling or recrossing. The continuum is that of pure water at 25 °C at every temperature, which is a rough stand-in for a hot or concentrated bath, and its own entropy is counted in the energy. Bringing molecules together costs a gas's entropy here, so a barrier from the separate reactants probably grows too fast with temperature, by roughly 15 kJ/mol in 100 K, and these rates give no reliable activation energy."}, "known_errors": "These calculations missed their check against measurements, in every method. On 31 measured rates of molecules in water, ωB97M-V's barriers are 13 kJ/mol (17%) off on average, which is over a hundredfold in rate. It orders 49 of 53 clearly different pairs of molecules' rates rightly, but its differences are about as far off as the measured ones are large. Against 19 etch rates of Si, Ge and their compounds, each taken as one site's barrier, it's 27 kJ/mol (30%) off, and orders only 16 of 21 clear pairs rightly, so it doesn't predict selectivities. Its 22 activation energies are 30 kJ/mol (51%) too low on average. No molecule tested an oxidation, fluoride's attack on Si, or any bond of Si or Ge but Si–O, and nothing tested HfO₂, ZrO₂, a low-k film or any III–V compound but AlN. For Si–O bonds, ωB97M-V's barriers are 13 kJ/mol (19%) too high on average for four methylsiloxanes with H₃O⁺ and OH⁻, but 30 (30%) too low against six etch rates of silica. In our own tests, three new searches in place of the one, with an earlier and less thorough way of following them up, moved 102 barriers by 4 kJ/mol (6%) on average, 13 of them by over 10, and by at most 26. Converging and vibrating the structures again in a triple-zeta basis on every atom moved 21 smaller cases' barriers by 1.2 kJ/mol (1.4%) on average, and by at most 4. The forces leave out the grid's response. Adding it, on a finer grid, moved 34 structures' free energies by 0.3 kJ/mol on average (0.4% of a typical barrier), and by at most 3.", "separate_reactants": {"about": "The zero of every level is the cluster alone at 1 mol/L, and the etchant together with its waters at 1 mol/L, each in the continuum. That leaves out the coming together of HF and H₃O⁺ from a dilute bath, whose free energy is +21 kJ/mol by ωB97M-V at 1 mol/L, from three waters round each.", "cluster": {"centre": "Si2", "centre's_charge": 1.96, "centre's_neighbours": [{"atoms": "Si2–O1", "group": "OH, which leaves", "length_ang": 1.63, "bond_order": 0.76, "charge": -0.91, "hydrogen_bonds_accepted": 0}, {"atoms": "Si2–O3", "group": "O(Si)", "length_ang": 1.622, "bond_order": 0.72, "charge": -1.02, "hydrogen_bonds_accepted": 0, "angle_from_the_leaving_atom": 111}, {"atoms": "Si2–O5", "group": "O(Si)", "length_ang": 1.616, "bond_order": 0.73, "charge": -1.02, "hydrogen_bonds_accepted": 0, "angle_from_the_leaving_atom": 106}, {"atoms": "Si2–O7", "group": "O(Si)", "length_ang": 1.622, "bond_order": 0.72, "charge": -1.02, "hydrogen_bonds_accepted": 0, "angle_from_the_leaving_atom": 111}], "highest_filled_eV": -11.045, "lowest_empty_eV": 0.694}, "etchant_with_its_waters": {"molecules": "HF + H₃O⁺ + 3 H₂O", "highest_filled_eV": -12.274, "imaginary_modes_counted_as_real_per_cm": ["30i"]}}, "mechanism": "associative: the centre takes a new group, and the bond breaks afterwards", "lowest_path_found": [{"point": "the reactants' complex", "molecules": "Si₄H₁₀O₄ + HF + H₃O⁺ + 3 H₂O", "free_energy_at_25_C_kJ_per_mol": {"ωB97M-V": 25.3, "PBE0-D3(BJ)": 19.8, "r²SCAN-D4": 23.8, "LC-ωPBE-D3(BJ)": 24.8, "CCSD(T)": 26.8, "ωB97M-V in C-PCM": 30.6}, "energy_without_thermal_terms_by_ωB97M-V_kJ_per_mol": -41.6, "centre": "Si3", "centre's_charge": 1.95, "centre's_neighbours": [{"atoms": "Si3–O8", "group": "OH, which leaves", "length_ang": 1.631, "bond_order": 0.75, "charge": -0.88, "hydrogen_bonds_accepted": 1}, {"atoms": "Si3–O2", "group": "O(Si)", "length_ang": 1.616, "bond_order": 0.74, "charge": -1.01, "hydrogen_bonds_accepted": 0, "angle_from_the_leaving_atom": 111}, {"atoms": "Si3–O4", "group": "O(Si)", "length_ang": 1.609, "bond_order": 0.75, "charge": -1.01, "hydrogen_bonds_accepted": 0, "angle_from_the_leaving_atom": 109}, {"atoms": "Si3–O6", "group": "O(Si)", "length_ang": 1.638, "bond_order": 0.7, "charge": -1.01, "hydrogen_bonds_accepted": 1, "angle_from_the_leaving_atom": 109}], "imaginary_modes_counted_as_real_per_cm": ["17i", "11i"]}, {"point": "saddle 1", "what": "Between the two ends of its descents, Si3–F9 forms, H24 moves from F9 to O10 and H30 moves from O11 to O12.", "unstable_mode_per_cm": "220i", "that_mode_mostly_changes": ["Si3–F9", "F9–H24", "O10–H24"], "free_energy_at_25_C_kJ_per_mol": {"ωB97M-V": 71.9, "PBE0-D3(BJ)": 77.3, "r²SCAN-D4": 67.5, "LC-ωPBE-D3(BJ)": 77.4, "CCSD(T)": 82.5, "ωB97M-V in C-PCM": 80.7}, "energy_without_thermal_terms_by_ωB97M-V_kJ_per_mol": -5.7, "centre": "Si3", "centre's_charge": 1.9, "centre's_neighbours": [{"atoms": "Si3–O8", "group": "OH, which leaves", "length_ang": 1.66, "bond_order": 0.71, "charge": -0.87, "hydrogen_bonds_accepted": 1}, {"atoms": "Si3–O2", "group": "O(Si)", "length_ang": 1.624, "bond_order": 0.73, "charge": -1.0, "hydrogen_bonds_accepted": 0, "angle_from_the_leaving_atom": 116}, {"atoms": "Si3–O4", "group": "O(Si)", "length_ang": 1.626, "bond_order": 0.73, "charge": -1.0, "hydrogen_bonds_accepted": 0, "angle_from_the_leaving_atom": 119}, {"atoms": "Si3–O6", "group": "O(Si)", "length_ang": 1.704, "bond_order": 0.59, "charge": -0.99, "hydrogen_bonds_accepted": 1, "angle_from_the_leaving_atom": 98}, {"atoms": "Si3–F9", "group": "F", "length_ang": 2.169, "bond_order": 0.21, "charge": -0.58, "hydrogen_bonds_accepted": 1, "angle_from_the_leaving_atom": 81}], "other_changing_bonds": [{"atoms": "F9–H24", "length_ang": 1.24, "bond_order": 0.32}, {"atoms": "O10–H24", "length_ang": 1.124, "bond_order": 0.5}, {"atoms": "O11–H30", "length_ang": 1.348, "bond_order": 0.3}, {"atoms": "O12–H30", "length_ang": 1.105, "bond_order": 0.53}]}, {"point": "intermediate 1", "what": "an adduct", "molecules": "Si₄H₁₀O₄F⁻ + 2 H₃O⁺ + 2 H₂O", "free_energy_at_25_C_kJ_per_mol": {"ωB97M-V": 50.3, "PBE0-D3(BJ)": 55.7, "r²SCAN-D4": 48.3, "LC-ωPBE-D3(BJ)": 53.3, "CCSD(T)": 57.8, "ωB97M-V in C-PCM": 60.5}, "energy_without_thermal_terms_by_ωB97M-V_kJ_per_mol": -29.6, "centre": "Si3", "centre's_charge": 1.91, "centre's_neighbours": [{"atoms": "Si3–O8", "group": "OH, which leaves", "length_ang": 1.706, "bond_order": 0.62, "charge": -0.81, "hydrogen_bonds_accepted": 1}, {"atoms": "Si3–O2", "group": "O(Si)", "length_ang": 1.765, "bond_order": 0.51, "charge": -0.98, "hydrogen_bonds_accepted": 1, "angle_from_the_leaving_atom": 88}, {"atoms": "Si3–O4", "group": "O(Si)", "length_ang": 1.661, "bond_order": 0.68, "charge": -1.01, "hydrogen_bonds_accepted": 0, "angle_from_the_leaving_atom": 121}, {"atoms": "Si3–O6", "group": "O(Si)", "length_ang": 1.657, "bond_order": 0.69, "charge": -1.02, "hydrogen_bonds_accepted": 0, "angle_from_the_leaving_atom": 118}, {"atoms": "Si3–F9", "group": "F", "length_ang": 1.737, "bond_order": 0.48, "charge": -0.63, "hydrogen_bonds_accepted": 0, "angle_from_the_leaving_atom": 88}]}, {"point": "saddle 2", "what": "Between the two ends of its descents, H27 moves from O10 to O8.", "unstable_mode_per_cm": "216i", "that_mode_mostly_changes": ["O10–H27", "O8–H27"], "free_energy_at_25_C_kJ_per_mol": {"ωB97M-V": 42.9, "PBE0-D3(BJ)": 47.8, "r²SCAN-D4": 40.4, "LC-ωPBE-D3(BJ)": 45.0, "CCSD(T)": 49.6, "ωB97M-V in C-PCM": 48.8}, "energy_without_thermal_terms_by_ωB97M-V_kJ_per_mol": -28.1, "note": "By ωB97M-V, with the thermal terms, it lies under a neighbouring minimum, and so is no barrier from that side.", "centre": "Si3", "centre's_charge": 1.92, "centre's_neighbours": [{"atoms": "Si3–O8", "group": "OH₂, which leaves", "length_ang": 1.739, "bond_order": 0.56, "charge": -0.73, "hydrogen_bonds_accepted": 0}, {"atoms": "Si3–O2", "group": "O(Si)", "length_ang": 1.749, "bond_order": 0.53, "charge": -0.99, "hydrogen_bonds_accepted": 1, "angle_from_the_leaving_atom": 87}, {"atoms": "Si3–O4", "group": "O(Si)", "length_ang": 1.654, "bond_order": 0.69, "charge": -1.0, "hydrogen_bonds_accepted": 0, "angle_from_the_leaving_atom": 121}, {"atoms": "Si3–O6", "group": "O(Si)", "length_ang": 1.651, "bond_order": 0.7, "charge": -1.01, "hydrogen_bonds_accepted": 0, "angle_from_the_leaving_atom": 118}, {"atoms": "Si3–F9", "group": "F", "length_ang": 1.724, "bond_order": 0.49, "charge": -0.62, "hydrogen_bonds_accepted": 0, "angle_from_the_leaving_atom": 86}], "other_changing_bonds": [{"atoms": "O8–H27", "length_ang": 1.153, "bond_order": 0.46}, {"atoms": "O10–H27", "length_ang": 1.262, "bond_order": 0.37}]}, {"point": "intermediate 2", "what": "an adduct", "molecules": "Si₄H₁₁O₄F + H₃O⁺ + 3 H₂O", "free_energy_at_25_C_kJ_per_mol": {"ωB97M-V": 32.1, "PBE0-D3(BJ)": 42.0, "r²SCAN-D4": 37.0, "LC-ωPBE-D3(BJ)": 39.8, "CCSD(T)": 35.5, "ωB97M-V in C-PCM": 41.0}, "energy_without_thermal_terms_by_ωB97M-V_kJ_per_mol": -50.7, "centre": "Si3", "centre's_charge": 1.91, "centre's_neighbours": [{"atoms": "Si3–O8", "group": "OH₂, which leaves", "length_ang": 1.86, "bond_order": 0.42, "charge": -0.7, "hydrogen_bonds_accepted": 0}, {"atoms": "Si3–O2", "group": "O(Si)", "length_ang": 1.645, "bond_order": 0.71, "charge": -1.01, "hydrogen_bonds_accepted": 0, "angle_from_the_leaving_atom": 87}, {"atoms": "Si3–O4", "group": "O(Si)", "length_ang": 1.683, "bond_order": 0.64, "charge": -0.98, "hydrogen_bonds_accepted": 1, "angle_from_the_leaving_atom": 90}, {"atoms": "Si3–O6", "group": "O(Si)", "length_ang": 1.645, "bond_order": 0.71, "charge": -1.01, "hydrogen_bonds_accepted": 0, "angle_from_the_leaving_atom": 87}, {"atoms": "Si3–F9", "group": "F", "length_ang": 1.72, "bond_order": 0.48, "charge": -0.61, "hydrogen_bonds_accepted": 0, "angle_from_the_leaving_atom": 179}]}, {"point": "saddle 3", "what": "Between the two ends of its descents, Si3–O8 breaks.", "unstable_mode_per_cm": "110i", "that_mode_mostly_changes": ["Si3–O8"], "free_energy_at_25_C_kJ_per_mol": {"ωB97M-V": 40.7, "PBE0-D3(BJ)": 50.4, "r²SCAN-D4": 46.7, "LC-ωPBE-D3(BJ)": 49.6, "CCSD(T)": 43.5, "ωB97M-V in C-PCM": 42.2}, "energy_without_thermal_terms_by_ωB97M-V_kJ_per_mol": -37.2, "centre": "Si3", "centre's_charge": 1.95, "centre's_neighbours": [{"atoms": "Si3–O8", "group": "OH₂, which leaves", "length_ang": 2.288, "bond_order": 0.2, "charge": -0.72, "hydrogen_bonds_accepted": 0}, {"atoms": "Si3–O2", "group": "O(Si)", "length_ang": 1.611, "bond_order": 0.75, "charge": -1.0, "hydrogen_bonds_accepted": 0, "angle_from_the_leaving_atom": 83}, {"atoms": "Si3–O4", "group": "O(Si)", "length_ang": 1.643, "bond_order": 0.69, "charge": -0.99, "hydrogen_bonds_accepted": 1, "angle_from_the_leaving_atom": 81}, {"atoms": "Si3–O6", "group": "O(Si)", "length_ang": 1.616, "bond_order": 0.75, "charge": -1.01, "hydrogen_bonds_accepted": 0, "angle_from_the_leaving_atom": 81}, {"atoms": "Si3–F9", "group": "F", "length_ang": 1.661, "bond_order": 0.55, "charge": -0.59, "hydrogen_bonds_accepted": 1, "angle_from_the_leaving_atom": 178}]}, {"point": "the products' complex", "molecules": "Si₄H₉O₃F + H₃O⁺ + 4 H₂O", "free_energy_at_25_C_kJ_per_mol": {"ωB97M-V": 4.8, "PBE0-D3(BJ)": 10.2, "r²SCAN-D4": 9.4, "LC-ωPBE-D3(BJ)": 10.2, "CCSD(T)": 4.7, "ωB97M-V in C-PCM": 6.1}, "energy_without_thermal_terms_by_ωB97M-V_kJ_per_mol": -69.5, "centre": "Si3", "centre's_charge": 2.0, "centre's_neighbours": [{"atoms": "Si3–O8", "group": "OH₂, which leaves", "length_ang": 3.213, "bond_order": 0, "charge": -0.71, "hydrogen_bonds_accepted": 1}, {"atoms": "Si3–O2", "group": "O(Si)", "length_ang": 1.601, "bond_order": 0.76, "charge": -1.01, "hydrogen_bonds_accepted": 0}, {"atoms": "Si3–O4", "group": "O(Si)", "length_ang": 1.602, "bond_order": 0.76, "charge": -1.01, "hydrogen_bonds_accepted": 0}, {"atoms": "Si3–O6", "group": "O(Si)", "length_ang": 1.619, "bond_order": 0.73, "charge": -1.01, "hydrogen_bonds_accepted": 1}, {"atoms": "Si3–F9", "group": "F", "length_ang": 1.609, "bond_order": 0.63, "charge": -0.58, "hydrogen_bonds_accepted": 0}]}], "barrier": {"at_25_C_kJ_per_mol": {"ωB97M-V": 71.9, "PBE0-D3(BJ)": 77.3, "r²SCAN-D4": 67.5, "LC-ωPBE-D3(BJ)": 77.4, "CCSD(T)": 82.5, "ωB97M-V in C-PCM": 80.7}, "range_over_the_methods_kJ_per_mol": 15.0, "that_range_as_percent_of_ωB97M-V's_barrier": 21, "by_ωB97M-V_it_runs": "from the separate reactants to saddle 1", "its_parts_by_ωB97M-V_kJ_per_mol": {"energy_in_a_vacuum": -24.0, "the_continuum": 18.3, "zero_point_energy": 13.7, "thermal_enthalpy": -4.8, "minus_T_times_entropy": 68.7}, "the_same_rise_by_the_structures'_B3LYP-D4_kJ_per_mol": 78.2}, "rates": [{"celsius": 25, "barrier_by_ωB97M-V_kJ_per_mol": 71.9, "log10_of_the_rate_per_second_with_1_mol_per_L_of_etchant_with_its_parts_together": {"ωB97M-V": 0.2, "PBE0-D3(BJ)": -0.8, "r²SCAN-D4": 1.0, "LC-ωPBE-D3(BJ)": -0.8, "CCSD(T)": -1.7, "ωB97M-V in C-PCM": -1.3}}, {"celsius": 80, "barrier_by_ωB97M-V_kJ_per_mol": 84.2, "log10_of_the_rate_per_second_with_1_mol_per_L_of_etchant_with_its_parts_together": {"ωB97M-V": 0.4, "PBE0-D3(BJ)": -0.4, "r²SCAN-D4": 1.1, "LC-ωPBE-D3(BJ)": -0.4, "CCSD(T)": -1.1, "ωB97M-V in C-PCM": -0.9}}], "another_path": {"mechanism": "associative: the centre takes a new group, and the bond breaks afterwards", "points": ["the reactants' complex", {"point": "saddle 4", "what": "Between the two ends of its descents, Si3–F9 forms, H24 moves from F9 to O10, H27 moves from O10 to O13 and H32 moves from O12 to O8.", "unstable_mode_per_cm": "196i", "that_mode_mostly_changes": ["Si3–F9", "F9–H24"], "free_energy_at_25_C_kJ_per_mol": {"ωB97M-V": 75.2, "PBE0-D3(BJ)": 82.3, "r²SCAN-D4": 73.0, "LC-ωPBE-D3(BJ)": 80.5, "CCSD(T)": 86.5, "ωB97M-V in C-PCM": 83.0}, "energy_without_thermal_terms_by_ωB97M-V_kJ_per_mol": -2.9, "centre": "Si3", "centre's_charge": 1.91, "centre's_neighbours": [{"atoms": "Si3–O8", "group": "OH, which leaves", "length_ang": 1.72, "bond_order": 0.59, "charge": -0.83, "hydrogen_bonds_accepted": 1}, {"atoms": "Si3–O2", "group": "O(Si)", "length_ang": 1.618, "bond_order": 0.72, "charge": -1.01, "hydrogen_bonds_accepted": 0, "angle_from_the_leaving_atom": 96}, {"atoms": "Si3–O4", "group": "O(Si)", "length_ang": 1.624, "bond_order": 0.75, "charge": -1.0, "hydrogen_bonds_accepted": 0, "angle_from_the_leaving_atom": 98}, {"atoms": "Si3–O6", "group": "O(Si)", "length_ang": 1.645, "bond_order": 0.7, "charge": -1.0, "hydrogen_bonds_accepted": 1, "angle_from_the_leaving_atom": 99}, {"atoms": "Si3–F9", "group": "F", "length_ang": 2.167, "bond_order": 0.21, "charge": -0.59, "hydrogen_bonds_accepted": 1, "angle_from_the_leaving_atom": 179}], "other_changing_bonds": [{"atoms": "O8–H32", "length_ang": 1.412, "bond_order": 0.25}, {"atoms": "F9–H24", "length_ang": 1.29, "bond_order": 0.28}, {"atoms": "O10–H24", "length_ang": 1.091, "bond_order": 0.54}, {"atoms": "O10–H27", "length_ang": 1.036, "bond_order": 0.63}, {"atoms": "O12–H32", "length_ang": 1.074, "bond_order": 0.57}, {"atoms": "O13–H27", "length_ang": 1.512, "bond_order": 0.2}]}, "intermediate 2", "saddle 3", "the products' complex"], "barrier_at_25_C_kJ_per_mol": {"ωB97M-V": 75.2, "PBE0-D3(BJ)": 82.3, "r²SCAN-D4": 73.0, "LC-ωPBE-D3(BJ)": 80.5, "CCSD(T)": 86.5, "ωB97M-V in C-PCM": 83.0}}, "net_reaction": {"about": "That bond's reaction with the neutral reagent, between separate molecules in the continuum with no explicit water, each at 1 mol/L but for water, which is pure. Against eight measured equilibria, ωB97M-V's net reactions are 28 kJ/mol (109%) too favourable for the four in which HF replaces a borate's OH, and 6 (47%) off on average for the rest. Against the NBS tables (Wagman et al., J. Phys. Chem. Ref. Data 11, Suppl. 2, 1982), ωB97M-V in SMD hydrates a lone HF 14 kJ/mol (43%) too weakly, and a water 4 kJ/mol (16%) too strongly, which by itself makes the side with HF too high.", "smiles": "F + O[Si](O[SiH3])(O[SiH3])O[SiH3] >> F[Si](O[SiH3])(O[SiH3])O[SiH3] + O", "free_energy_at_25_C_kJ_per_mol": {"ωB97M-V": -32.2, "PBE0-D3(BJ)": -30.5, "r²SCAN-D4": -34.5, "LC-ωPBE-D3(BJ)": -30.3, "CCSD(T)": -33.7, "ωB97M-V in C-PCM": -30.3}, "energy_without_thermal_terms_by_ωB97M-V_kJ_per_mol": -39.8}, "other_saddles_or_held_points": {"about": "These are the structures' own B3LYP-D4 energies, with no thermal terms, above the reactants' complex. None is on the paths above.", "list": [{"between": ["intermediate 1", "an adduct"], "is_a_saddle": true, "energy_kJ_per_mol": 29.1, "changing_bonds_ang": ["O–H 1.23", "O–H 1.19"]}, {"between": ["the reactants' complex", "an adduct"], "is_a_saddle": true, "energy_kJ_per_mol": 58.2, "changing_bonds_ang": ["Si–F 2.18", "O–H 1.51", "F–H 1.30", "O–H 1.08", "O–H 1.04", "O–H 1.04", "O–H 1.50"]}]}, "starts_in_the_search": 8811, "series": ["Si–OH, with OH or OSiH₃ on the centre, in which what changes is the number of OSiH₃ groups on the centre", "Si(OSiH₃)₃–OH with each etchant"], "structures_ang": {"the separate cluster": ["O -2.136 1.673 -0.412", "Si -0.853 0.694 -0.181", "O -0.679 -0.334 -1.424", "Si -0.400 -1.881 -1.924", "O -1.164 -0.119 1.180", "Si -0.639 -0.753 2.608", "O 0.509 1.562 -0.025", "Si 2.131 1.660 -0.311", "H -2.162 2.243 -1.194", "H -0.120 -2.741 -0.749", "H 0.766 -1.879 -2.837", "H -1.598 -2.378 -2.639", "H -0.802 -2.225 2.562", "H 0.788 -0.408 2.813", "H -1.459 -0.191 3.706", "H 2.403 2.894 -1.083", "H 2.575 0.473 -1.080", "H 2.839 1.712 0.989"], "the reactants' complex": ["Si 0.138 -3.871 -1.911", "O -0.289 -2.379 -1.343", "Si 0.122 -1.046 -0.527", "O 1.510 -1.295 0.248", "Si 2.727 -0.934 1.300", "O 0.282 0.186 -1.595", "Si -0.113 0.493 -3.188", "O -1.027 -0.656 0.563", "F -0.565 2.043 3.411", "O -0.908 2.970 1.051", "O 1.191 2.533 -0.292", "O -2.689 1.379 -0.040", "O -0.756 -0.308 3.208", "H 0.726 -4.671 -0.811", "H -1.088 -4.523 -2.420", "H 1.126 -3.719 -3.004", "H 2.243 -1.121 2.688", "H 3.855 -1.850 1.025", "H 3.149 0.474 1.102", "H 0.499 -0.538 -4.055", "H 0.425 1.832 -3.503", "H -1.587 0.475 -3.335", "H -1.704 0.029 0.321", "H 1.966 2.350 0.264", "H -0.820 -0.511 2.234", "H -1.630 2.403 0.626", "H -0.774 2.631 1.991", "H -0.027 2.799 0.521", "H 1.012 1.698 -0.775", "H -3.571 1.387 0.367", "H -2.836 1.525 -0.990", "H 0.044 -0.758 3.529", "H -0.630 0.971 3.338"], "saddle 1": ["Si 1.480 1.837 1.205", "O 0.701 0.423 0.879", "Si -0.725 -0.227 0.457", "O -2.017 0.005 1.417", "Si -3.160 1.137 1.795", "O -0.382 -1.839 0.890", "Si -1.170 -2.873 1.924", "O -0.969 -0.474 -1.167", "F -1.178 1.807 -0.143", "O -0.294 2.741 -2.126", "O 2.956 -0.607 -1.225", "O 1.952 -2.527 -0.076", "O 1.001 0.565 -2.719", "H 2.762 1.476 1.855", "H 1.763 2.590 -0.037", "H 0.681 2.673 2.130", "H -3.981 1.484 0.613", "H -2.541 2.352 2.371", "H -4.028 0.506 2.817", "H -0.424 -4.151 1.875", "H -1.160 -2.343 3.308", "H -2.567 -3.090 1.480", "H -1.058 -1.411 -1.402", "H -0.730 2.326 -1.177", "H 1.814 -3.258 -0.705", "H 0.272 3.501 -1.904", "H 0.310 2.006 -2.475", "H 2.302 -0.155 -1.823", "H 3.695 -0.885 -1.790", "H 2.393 -1.671 -0.617", "H 1.043 -2.280 0.303", "H 1.000 0.289 -3.650", "H 0.260 0.073 -2.282"], "intermediate 1": ["Si 1.459 -2.236 0.267", "O 0.504 -0.891 0.383", "Si -1.010 -0.558 -0.460", "O -1.031 -2.104 -1.066", "Si -1.985 -2.971 -2.090", "O -1.770 -0.198 0.968", "Si -3.255 0.384 1.378", "O -0.205 0.698 -1.288", "F -2.435 -0.153 -1.367", "O 2.190 1.106 -1.662", "O 3.389 1.708 0.581", "O 1.223 0.974 1.917", "O -0.542 2.828 1.709", "H 0.795 -3.447 0.806", "H 1.898 -2.485 -1.127", "H 2.658 -1.948 1.095", "H -3.373 -3.069 -1.577", "H -1.401 -4.331 -2.170", "H -2.002 -2.371 -3.446", "H -4.328 -0.569 1.003", "H -3.260 0.554 2.851", "H -3.523 1.697 0.742", "H 0.905 0.186 1.308", "H 2.600 0.312 -2.049", "H 4.184 1.184 0.779", "H -0.747 1.187 -1.927", "H 1.146 0.903 -1.465", "H 2.683 1.323 -0.803", "H 3.665 2.639 0.635", "H 0.534 1.730 1.842", "H 2.075 1.304 1.504", "H -0.828 2.904 0.784", "H -0.213 3.710 1.944"], "saddle 2": ["Si 1.428 -2.234 0.324", "O 0.470 -0.885 0.391", "Si -1.031 -0.572 -0.450", "O -1.105 -2.135 -0.988", "Si -2.054 -3.024 -2.001", "O -1.782 -0.103 0.944", "Si -3.245 0.553 1.326", "O -0.169 0.635 -1.358", "F -2.398 -0.128 -1.403", "O 2.200 1.008 -1.633", "O 3.451 1.584 0.700", "O 1.196 1.020 1.912", "O -0.475 2.925 1.501", "H 0.768 -3.416 0.925", "H 1.842 -2.542 -1.065", "H 2.636 -1.905 1.122", "H -3.460 -3.046 -1.531", "H -1.513 -4.404 -1.993", "H -2.002 -2.488 -3.383", "H -4.346 -0.384 0.996", "H -3.239 0.796 2.788", "H -3.466 1.837 0.621", "H 0.877 0.229 1.325", "H 2.622 0.232 -2.037", "H 4.194 1.007 0.946", "H -0.658 1.114 -2.046", "H 0.971 0.788 -1.449", "H 2.691 1.193 -0.787", "H 3.793 2.492 0.754", "H 0.545 1.799 1.759", "H 2.089 1.292 1.531", "H -0.122 3.807 1.702", "H -0.706 2.954 0.558"], "intermediate 2": ["Si 2.453 -2.488 -1.696", "O 1.470 -1.748 -0.595", "Si 1.239 -0.208 -0.063", "O 0.059 0.714 -0.831", "Si 0.184 1.536 -2.288", "O 1.961 0.427 1.272", "Si 3.250 1.421 1.553", "O -0.044 -0.909 1.087", "F 2.450 0.415 -1.115", "O -2.117 1.425 0.444", "O -1.990 -2.230 0.008", "O -1.257 0.804 2.821", "O -3.942 -0.244 -0.287", "H 2.124 -3.932 -1.659", "H 3.879 -2.300 -1.341", "H 2.208 -1.965 -3.061", "H 1.086 2.701 -2.169", "H -1.193 2.004 -2.572", "H 0.635 0.623 -3.359", "H 4.517 0.776 1.133", "H 3.286 1.668 3.013", "H 3.087 2.710 0.840", "H -0.414 -0.323 1.794", "H -0.810 -1.429 0.664", "H -1.906 1.267 1.421", "H -2.876 0.796 0.172", "H -1.288 1.127 -0.057", "H -2.724 -1.601 -0.175", "H -1.728 -2.578 -0.859", "H -1.862 0.444 3.491", "H -0.717 1.471 3.277", "H -4.709 -0.320 0.305", "H -4.310 -0.057 -1.168"], "saddle 3": ["Si -1.011 2.597 -0.454", "O -0.572 1.181 0.262", "Si 0.548 0.238 0.934", "O 0.806 -1.209 0.200", "Si 0.735 -2.809 0.686", "O 0.825 0.335 2.523", "Si 1.999 0.734 3.618", "O -1.288 -0.898 1.691", "F 1.911 1.007 0.374", "O 2.024 1.456 -2.456", "O -2.989 -0.926 -0.467", "O 0.784 -0.783 -2.489", "O -1.682 -0.511 -2.862", "H -2.179 3.140 0.275", "H -1.380 2.326 -1.862", "H 0.109 3.566 -0.403", "H 0.968 -2.902 2.142", "H 1.817 -3.498 -0.053", "H -0.570 -3.393 0.312", "H 2.284 2.186 3.543", "H 1.481 0.387 4.959", "H 3.233 -0.035 3.333", "H -1.699 -0.461 2.453", "H 2.259 1.491 -1.510", "H 1.279 0.115 -2.577", "H -1.890 0.400 -3.124", "H 2.869 1.471 -2.934", "H -3.655 -0.225 -0.375", "H -1.976 -0.913 0.981", "H 0.864 -1.031 -1.530", "H -3.503 -1.748 -0.521", "H -0.246 -0.640 -2.665", "H -2.155 -0.650 -2.003"], "the products' complex": ["Si -0.869 -2.361 2.464", "O -1.558 -1.983 1.010", "Si -1.604 -1.223 -0.398", "O -0.174 -1.108 -1.111", "Si 0.909 -1.361 -2.331", "O -2.323 0.225 -0.297", "Si -3.028 1.252 0.811", "O 0.263 0.597 1.480", "F -2.538 -2.116 -1.357", "O -1.067 2.072 -2.203", "O 0.711 2.332 -0.344", "O 2.728 -0.556 1.031", "O 3.075 1.471 -0.817", "H -1.219 -1.331 3.466", "H 0.600 -2.462 2.314", "H -1.424 -3.670 2.876", "H 0.371 -2.378 -3.264", "H 2.175 -1.836 -1.730", "H 1.131 -0.084 -3.045", "H -3.012 0.622 2.149", "H -2.265 2.518 0.817", "H -4.419 1.498 0.373", "H 1.129 0.125 1.430", "H 0.219 0.969 2.374", "H -0.720 1.730 -3.042", "H 3.071 0.683 -0.221", "H -1.635 1.363 -1.849", "H 0.451 1.675 0.407", "H 0.050 2.219 -1.114", "H 3.356 -0.579 1.771", "H 2.701 -1.466 0.695", "H 3.267 1.133 -1.705", "H 1.646 2.029 -0.642"], "saddle 4": ["Si 2.160 1.243 -1.331", "O 0.944 0.363 -0.674", "Si 0.130 -1.022 -0.482", "O -0.175 -2.013 -1.732", "Si -1.051 -2.049 -3.135", "O -0.905 -1.045 0.797", "Si -2.560 -0.997 0.968", "O 1.433 -1.897 0.222", "F -1.482 0.114 -1.379", "O -1.481 2.424 -0.799", "O 0.575 0.513 2.689", "O 2.710 -0.767 2.023", "O 0.006 2.827 1.229", "H 2.989 0.385 -2.212", "H 2.997 1.798 -0.243", "H 1.579 2.352 -2.125", "H -0.628 -3.286 -3.836", "H -2.504 -2.126 -2.868", "H -0.738 -0.883 -3.991", "H -3.224 -1.800 -0.081", "H -3.058 0.396 0.969", "H -2.833 -1.600 2.295", "H -0.053 -0.102 2.252", "H -1.468 1.369 -1.081", "H 1.280 -2.837 0.402", "H -1.097 2.941 -1.528", "H -0.882 2.570 0.033", "H -0.392 3.466 1.841", "H 0.307 0.550 3.622", "H 1.964 -0.208 2.442", "H 3.032 -1.395 2.695", "H 2.214 -1.316 1.245", "H 0.208 2.029 1.773"]}, "run_times": ["search by a learned potential (OrbMol-v2) plus a model of solvation (33 atoms): 930 s on 32 vCPUs (AMD EPYC).", "convergence of saddles, with the descents to their ends, by B3LYP-D4 in C-PCM water, in PySCF, 6 runs (33 atoms): 503 to 1,314 s each on 16 vCPUs (AMD EPYC).", "relaxation of the lowest candidates by B3LYP-D4 in C-PCM water, in PySCF, 6 runs (33 atoms): 68 to 915 s each on 16 vCPUs (AMD EPYC, Intel Xeon).", "vibrations by B3LYP-D4 in C-PCM water, in PySCF, 8 runs (33 atoms): 797 to 1,716 s each on 32 vCPUs (AMD EPYC, Intel Xeon).", "def2-TZVPD single points in PySCF, in four functionals in SMD water, and in ωB97M-V also in C-PCM and a vacuum, 10 runs (33 atoms): 763 to 1,327 s each on 8 vCPUs (AMD EPYC, Intel Xeon).", "search by a learned potential (OrbMol-v2) plus a model of solvation, 4 runs (15 to 18 atoms): 192 to 392 s each on 16 vCPUs (AMD EPYC, Intel Xeon).", "relaxation of the lowest candidates by B3LYP-D4 in C-PCM water, in PySCF, 2 runs (17 to 18 atoms): 213 to 395 s each on 8 vCPUs (AMD EPYC).", "vibrations by B3LYP-D4 in C-PCM water, in PySCF, 2 runs (17 to 18 atoms): 227 to 315 s each on 16 vCPUs (AMD EPYC).", "relaxation of the lowest candidates by B3LYP-D4 in C-PCM water, in PySCF, 7 runs (2 to 15 atoms): 12 to 165 s each on 4 vCPUs (AMD EPYC, Intel Xeon).", "vibrations by B3LYP-D4 in C-PCM water, in PySCF, 3 runs (2 to 15 atoms): 7 to 311 s each on 4 vCPUs (AMD EPYC).", "search by a learned potential (OrbMol-v2) plus a model of solvation, 2 runs (2 to 3 atoms): 10 to 11 s each on 4 vCPUs (AMD EPYC).", "def2-TZVPD single points in PySCF, in four functionals in SMD water, and in ωB97M-V also in C-PCM and a vacuum, 5 runs (2 to 18 atoms): 11 to 286 s each on 4 vCPUs (AMD EPYC)."]}